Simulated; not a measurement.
{"formula": "Mg2ZnN2", "space_group": "I4/mmm", "property": "spin–orbit splittings at the band edges", "method": {"name": "r²SCAN with spin–orbit coupling", "program": "dft", "known_error": "In our tests on 11 semiconductors with no atom heavier than tellurium, r²SCAN's split-off energies were typically 5% under the measured ones (in Carrier and Wei, arXiv:cond-mat/0403409), while its gaps are usually too narrow, and its spin splittings have had only one test against measurement (Sakano et al., arXiv:1205.3005)."}, "notes": ["The bands, and so the gap, were made self-consistent with spin–orbit coupling, with no atom moved.", "The crystal has an inversion, which with time reversal keeps every level twofold, so no band's spins are split.", "Coordinates of k are in the reciprocal axes of the conventional cell."], "values": {"r²SCAN_gap_without_the_coupling_eV": 0.74, "r²SCAN_gap_with_the_coupling_eV": 0.73, "valence_top_at": "zone-boundary point k = (0, 0, 1)", "conduction_bottom_at": "near k = (0.44, 0, 1)", "valence_spin_splitting_meV": 0, "valence_spin_splitting_coefficient_α_eV_Å": 0, "conduction_spin_splitting_meV": 0, "conduction_spin_splitting_coefficient_α_eV_Å": 0}, "structure": {"cell": {"a": 3.128, "c": 12.133}, "sites": [["Mg", "4e", 0, 0, 0.3277], ["Zn", "2a", 0, 0, 0], ["N", "4e", 0, 0, 0.1504]], "relaxed_in": "r²SCAN", "starting_structure": "a calculated one, made by putting other elements into a structure from the Materials Project or the Crystallography Open Database and relaxing it with the learned potential PET-OMat"}, "ground_state": {"method": "r²SCAN", "program": "dft", "energy_above_hull_meV_per_atom": 14, "magnetic_order": "none"}, "notes_on_the_results": {"notes": ["Without the coupling, neither edge is a threefold level that lies clear of the other bands, so no split-off energy is given.", "The remaining notes are on the crystal's structure and ground state.", "At its size, the gap in r²SCAN is typically 20 to 40% too narrow, by our tests, and can be under half the real one."]}, "run_times": {"this_property": ["r²SCAN+SOC single point with band energies (5 atoms, 243 k-points, with a search for the band edges): 20 s on 4 vCPUs (AMD EPYC)."]}}